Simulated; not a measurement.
{"formula": "Ni8GeP2", "space_group": "Immm", "property": "electric field gradients and quadrupole couplings", "method": {"name": "r²SCAN", "program": "our DFT code", "known_error": "In our tests on 74 crystals, 83 quadrupole couplings of various elements lay typically 10% from the measured ones, and within 25% four times in five, though small ones can be far off."}, "notes": ["The gradients are for atoms at rest. Vzz is the tensor's principal value of largest size. A coupling is the size of eQVzz/h, for the isotope's tabulated quadrupole moment Q (Stone, IAEA, INDC(NDS)-0833, 2021). A site's number counts its element's sites in the structure's order."], "caution": "Some of these results are doubtful; see the notes after them.", "values": {"sites": {"Ni1": {"Vzz_1e21_V_per_m2": 0.97, "asymmetry": 0.87, "isotope": "61Ni", "quadrupole_coupling_size_MHz": 3.81, "highest_NQR_line_MHz": 2.13}, "Ni2": {"Vzz_1e21_V_per_m2": -4.22, "asymmetry": 0.81, "isotope": "61Ni", "quadrupole_coupling_size_MHz": 16.5, "highest_NQR_line_MHz": 9.13}, "Ni3": {"Vzz_1e21_V_per_m2": -2.38, "asymmetry": 0.58, "isotope": "61Ni", "quadrupole_coupling_size_MHz": 9.31, "highest_NQR_line_MHz": 4.91}, "Ge": {"Vzz_1e21_V_per_m2": 4.74, "asymmetry": 0.0, "Vzz_axis": "along b", "isotope": "73Ge", "quadrupole_coupling_size_MHz": 22.5, "highest_NQR_line_MHz": 3.75}, "P": {"Vzz_1e21_V_per_m2": -1.74, "asymmetry": 0.64}}}, "structure": {"cell": {"a": 3.537, "b": 6.296, "c": 10.792}, "sites": [["Ni", "4g", 0, 0.3046, 0], ["Ni", "4i", 0, 0, 0.1453], ["Ni", "8l", 0, 0.2189, 0.3324], ["Ge", "2b", 0, 0.5, 0.5], ["P", "4j", 0.5, 0, 0.3222]], "relaxed_in": "r²SCAN", "starting_structure": "a calculated one from the Alexandria database"}, "ground_state": {"method": "r²SCAN", "program": "our DFT code", "energy_above_hull_meV_per_atom": 68, "magnetic_order": "none"}, "notes_on_the_results": {"notes": ["By Löwdin's projections, Ge's p orbital along the axis of Vzz holds 1.11 electrons, and the two across it 1.08 each on average. These counts move charge from anions to cations, so they compare only between sites with like neighbours, and to about 0.03 electron. In our tests an imbalance of under 0.2 electron followed the gradient poorly.", "The gradient at Ni1, Ni2 and Ni3 is less sure than the known error says. In our repeats of gradients over 0.3 × 10²¹ V/m² that passed our other checks, our DFT code's and VASP's sizes differed by over a quarter at 17 of 48 sites of Ni and 12 of 44 of Ir, against 4% of all others.", "At Ni1, Ni2, Ni3 and P, a coarser mesh of k-points may change the gradient by up to a quarter, or by 0.04 × 10²¹ V/m² where it is small.", "Where the asymmetry is near 1, Vzz's sign and axis say little."]}, "run_times": {"this_property": ["Our DFT code, r²SCAN single point with electric field gradients (11 atoms, 1,600 k-points): 16 s on 16 vCPUs (AMD EPYC).", "Our DFT code, r²SCAN single point with electric field gradients (11 atoms, 768 k-points): 27 s on 4 vCPUs (AMD EPYC).", "Our DFT code, r²SCAN single point (11 atoms, 768 k-points): 34 s on 4 vCPUs (AMD EPYC).", "Together these used 8.3 vCPU-minutes."]}}